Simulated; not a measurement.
{"formula": "GaV4S8", "space_group": "F-43m", "property": "relaxed structure and ground state", "method": {"name": "PBE", "program": "VASP 6.6.1", "in_general": "The crystal is relaxed with density functional theory in VASP, a plane-wave PAW code, using PBE, a GGA functional, with spin. DFT starts from a learned potential's guess (PET-MAD or PET-OMat) where that lies near the starting structure, and from the starting structure too where the guess goes far. A few collinear magnetic orders are tried wherever a moment survives, and the relaxation keeps the starting symmetry unless such an order lowers it. All this is at 0 K, for perfectly ordered crystals, without zero-point energy, spin–orbit coupling, a Hubbard U or long-range dispersion forces. VASP gives the energies, forces and stresses, and our own optimiser moves the atoms and the cell, with the stress corrected for the finite cutoff.", "caveats": ["The ground state's runs didn't search the filling of the open d or f shell, so a state of lower energy, perhaps with a gap, may have been missed."]}, "structure": {"cell": {"a": 9.698}, "sites": [["Ga", "4a", 0, 0, 0], ["V", "16e", 0.3956, 0.3956, 0.3956], ["S", "16e", 0.137, 0.137, 0.137], ["S", "16e", 0.6286, 0.6286, 0.6286]], "relaxed_in": "PBE", "starting_structure": "a measured one from the Crystallography Open Database", "before_relaxation": {"space_group": "F-43m", "cell": {"a": 9.661}, "sites": [["Ga", "4a", 0, 0, 0], ["V", "16e", 0.394, 0.394, 0.394], ["S", "16e", 0.1358, 0.1358, 0.1358], ["S", "16e", 0.6293, 0.6293, 0.6293]]}}, "values": {"volume_Å3_per_atom": 17.54, "density_g_per_cm3": 3.86, "formation_energy_eV_per_atom": -0.925, "band_gap_eV": 0.0, "magnetic_order": "ferrimagnetic", "net_spin_moment_μB_per_formula_unit": 1.0, "largest_atomic_spin_moment_μB": 0.7}, "measured": ["Measured at an unlisted temperature: a = 9.661 Å (Pocha et al., Chemistry of Materials 12, 2882, 2000; COD 4002263). The relaxed volume is 1.1% larger. In the measured cell, the relaxed fractional coordinates put every atom within 0.03 Å of its measured place."], "notes_on_the_results": {"notes": ["Relaxed GaV₄S₈: space group F-43m, 13 atoms in the primitive cell, 17.54 Å³ per atom, 3.86 g/cm³", "Neighbours: Ga has 4 S at 2.30 Å [GaS₄ tetrahedron]. V has 6 S (3 at 2.28 and 3 at 2.55 Å) and 3 V at 2.86 Å [VS₆ octahedron, uneven bonds, angles 75 to 101°]. S1 has 1 Ga at 2.30 Å and 3 V at 2.55 Å. S2 has 3 V at 2.28 Å.", "Formation energy: −0.925 eV per atom, from α-Ga (space group Cmce), bcc V (space group Im-3m) and orthorhombic S₈ (space group Fddd).", "Magnetism: ferrimagnetic, with a net moment of 1.00 μB per formula unit (μ₀M = 0.051 T). Spins are opposed in half of the V–V pairs at 2.86 Å and in half at 3.99 Å. The moments within atomic spheres, whose radii are about 0.4 of each atom's shortest bond and so grow with it, are V 0.53 and −0.70 μB. DFT often gives a metal weak moments that the real one lacks, so these may not be real.", "This is the lowest state found from 15 collinear starts. On the structure relaxed from parallel spins, rougher runs with fewer k-points give the states these energies in meV per V, by the share of V–V pairs that are opposed: this order (half at 2.84 Å, half at 4.00 Å and half at 5.96 Å), −3.9; 2/3 at 2.84 Å, 2/3 at 4.00 Å and 1/3 at 5.96 Å (0.5 μB on V), −1.7; 2/3 at 2.84 Å, none at 4.00 Å and 2/3 at 5.96 Å (0.4 μB on V), −0.9; 2/3 at 2.84 Å, 2/3 at 4.00 Å and 2/3 at 5.96 Å (0.4 μB on V), −0.1; parallel (0.2 μB on V), 0. With each relaxed and with the full k-points, this state lies 10.4 meV per V below parallel spins. The list leaves out further states, from +3.4 up.", "This order strains the crystal by up to 0.4% and shifts atoms by up to 0.03 Å, which is averaged out in the structure above.", "Band gap (PBE): none, so it is a metal. The density of states at the Fermi level, averaged over about 0.1 eV, is 0.47 per eV per atom. Its spin polarisation is 96%, in favour of the majority spin. It is a half-metal: the minority spin has a gap of 0.34 eV, with the Fermi level 0.27 eV above the gap's lower edge."], "on_the_method": {"caveats": ["Its ground state is ferrimagnetic by opposed spins, unequal in size or number, on sites that are all alike in the starting structure."]}}, "run_times": {"this_calculation": ["VASP, PBE single point, 18 runs (13 atoms): from 32 s (3×3×3 k-mesh, spin-polarised, light settings) to 4.5 min (4×4×4 k-mesh, spin-polarised, light settings) on 16 vCPUs, summing to 31 min.", "VASP, PBE single point, 4 runs (26 atoms, spin-polarised): from 2.6 min to 4.8 min (both of those: 64 k-points, light settings) on 32 vCPUs, summing to 14 min.", "The learned potential PET-OMat, finite-difference Hessian to precondition DFT's relaxation, 8 runs: from 12 s (13 atoms) to 16 s (26 atoms) on 4 vCPUs (AMD EPYC), summing to 1.8 min.", "VASP, PBE relaxation, 6 runs (13 atoms, spin-polarised): from 2.6 min (192 k-points, 2 steps) to 6.3 min (5×5×5 k-mesh, 5 steps) on 16 vCPUs, summing to 26 min.", "VASP, PBE relaxation, 2 runs (26 atoms, 75 k-points, spin-polarised, 3 steps): 6.1 to 6.6 min each on 32 vCPUs.", "VASP, PBE single point with band energies (13 atoms, 6×6×6 k-mesh, bands at 85 k-points, spin-polarised): 9.5 min on 16 vCPUs (AMD EPYC).", "Together these used 32 vCPU-hours."]}}